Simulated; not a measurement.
{"material": "HfOs on 4H-SiC(0001)", "family": "contacts to silicon carbide", "design": {"semiconductor": "4H-SiC", "face": "(0001)", "contact": "HfOs"}, "name": "HfOs on 4H-SiC(0001)", "semiconductor": "4H-SiC", "semiconductor_face": "(0001)", "contact": "HfOs", "contact_structure": "relaxed from COD 1523505", "contact_space_group": "Pm-3m", "spin": "none, so any magnetic order is left out", "terminating_element": null, "segregated_element": null, "method": "Periodic cells of alternating semiconductor and contact, each with two interfaces and its own orientation of the contact, which takes the strain. The learned potential PET-MAD chose each cell's endings and arrangement. Our DFT code then relaxed all but the semiconductor's middle in r²SCAN (PAW, 480 eV). A barrier joins r²SCAN's Fermi level to the bulk's HSE06 band edges through the electrostatic potential in that middle, with spin–orbit coupling in the valence edge. It is the named face's, and the interface energy is the mean of that face's and the opposite one's. The interface energy is against the bulk semiconductor and the strained contact, whose strain energy is the learned potential's, at the chemical potentials given, which are in the middle of any range that is left free, and against the pure element for any added atoms. That with no reservoir has each cell at the potentials that favour it least, of those that the two crystals allow. A relaxation has settled once its forces are under 0.12 eV/Å and the next step promises under 0.03 eV, or once they are under 0.35 eV/Å and two steps have gained under 0.03 eV.", "check_against_measurements": {"summary": "This method failed its comparison with measurements on such contacts. Against 8 published barriers of cleanly laid or reacted contacts on bare 6H-SiC, it was 0.39 eV off (root mean square), and 0.18 eV too high on average. Seven more, on oxygen-covered 3C-SiC, were 0.71 eV too low. Over all 15, the difference between two contacts was 0.51 eV off, which is worse than the 0.41 eV of predicting none, and had the right sign in only 12 of 23 pairs that differ by 0.2 eV or more. Most compounds, and interface energies, are unchecked. The calculated gaps are 0.11 to 0.14 eV under the measured ones in Hara's thesis (Kyoto University). So these values are this method's, and aren't known to be a real contact's.", "properties": {}}, "notes": ["on this polar face the barrier is rough, as the potential's slope in the semiconductor's middle is followed in a straight line to the face", "every interface is clean and at 0 K; the search lets the outer 3 to 4 Å of each crystal mix, which for a reactive metal can take up most or all of the contact, as that may be only 11 Å thick", "the search is short and can miss the lowest arrangement, and the barriers have no image lowering or band bending", "the k-mesh is shifted to leave out the zone's centre, so states at a band's very edge aren't sampled; a negative barrier means that the Fermi level lies in the band, and its size is rough", "VASP supplied the band edges' small steps from the k-mesh to the true extrema, and the spin–orbit shift", "the search could add or remove outer atoms, so the element that meets the contact needn't be the one that usually ends this face"], "caution": "Some of these results are doubtful; see the notes after them.", "electron_barrier_eV": 1.88, "hole_barrier_eV": 1.26, "hse06_band_gap_eV": 3.14, "interface_energy_J_per_m2": 2.09, "interface_energy_with_no_reservoir_J_per_m2": 2.54, "values_are": "means over the cells", "cells_without_a_result": 0, "barrier_standard_error_eV": 0.19, "barrier_standard_error_is": "from the 0.27 eV by which such a contact's cells usually scatter", "chemical_potentials_against_the_elements_eV": {"Si": -0.36, "C": -0.36, "Hf": -0.77, "Os": -0.77}, "cells": [{"contact_face": "(111)", "contact_strains_percent": [0.6, 0.6], "area_angstrom2": 73.7, "formula": "C72Hf28Os24Si76", "electron_barrier_eV": 1.89, "hole_barrier_eV": 1.24, "interface_energy_J_per_m2": 2.1, "rough_electron_barrier_at_the_opposite_face_eV": 0.85, "k_mesh": [4, 4, 1], "largest_force_eV_per_angstrom": 0.097, "relaxation_settled": true, "thickest_mixed_layer_angstrom": 0.2, "contact_atoms": 52, "contact_atoms_over_3.6_angstrom_from_the_semiconductors": 29, "structure_from_the_learned_potential": {"lattice_angstrom": [[9.227, 0.0, 0.0], [-4.614, 7.991, 0.0], [3.022, -2.791, 33.661]], "species": ["Os", "Os", "Os", "Os", "Hf", "Hf", "Hf", "Hf", "Os", "Os", "Os", "Os", "Hf", "Hf", "Hf", "Si", "Si", "Hf", "Si", "Si", "Si", "Si", "C", "C", "C", "C", "C", "C", "C", "C", "C", "Si", "Si", "Si", "Si", "Si", "Si", "Si", "Si", "Si", "C", "C", "C", "C", "C", "C", "C", "C", "C", "Si", "Si", "Si", "Si", "Si", "Si", "Si", "Si", "Si", "C", "C", "C", "C", "C", "C", "C", "C", "C", "Si", "Si", "Si", "Si", "Si", "Si", "Si", "Si", "Si", "C", "C", "C", "C", "C", "C", "C", "C", "C", "Si", "Si", "Si", "Si", "Si", "Si", "Si", "Si", "Si", "C", "C", "C", "C", "C", "C", "C", "C", "C", "Si", "Si", "Si", "Si", "Si", "Si", "Si", "Si", "Si", "C", "C", "C", "C", "C", "C", "C", "C", "C", "Si", "Si", "Si", "Si", "Si", "Si", "Si", "Si", "Si", "C", "C", "C", "C", "C", "C", "C", "C", "C", "Si", "Si", "Si", "Si", "Si", "Si", "Si", "Si", "Si", "C", "C", "C", "C", "C", "C", "C", "Si", "C", "Si", "Si", "Si", "Si", "Si", "Si", "Hf", "Hf", "C", "Hf", "Hf", "Os", "Os", "Os", "Os", "Hf", "Hf", "Hf", "Hf", "Os", "Os", "Os", "Os", "Hf", "Hf", "Hf", "Hf", "Os", "Os", "Os", "Os", "Hf", "Hf", "Hf", "Hf", "Os", "Os", "Os", "Os", "Hf", "Hf", "Hf", "Hf"], "cartesian_positions_angstrom": [[1.528, 7.984, -13.397], [3.857, 4.0, -13.348], [-0.756, 3.967, -13.348], [1.521, 0.022, -13.34], [-0.796, 6.64, -12.643], [6.131, 2.648, -12.493], [3.822, 6.647, -12.495], [1.546, 2.668, -12.4], [-3.048, 5.343, -11.569], [1.544, 5.406, -11.495], [3.918, 1.299, -11.492], [8.32, 1.252, -11.428], [-0.983, 4.011, -10.594], [-3.167, 7.798, -10.598], [4.04, 4.108, -10.529], [2.78, 7.276, -9.981], [6.151, 1.435, -9.978], [0.023, 7.113, -9.936], [1.509, 4.066, -9.584], [2.736, 1.937, -9.582], [0.342, 1.971, -9.569], [-3.016, 5.363, -9.171], [4.681, 4.477, -7.999], [3.065, 7.106, -7.974], [6.15, 1.762, -7.972], [-3.065, 7.023, -7.962], [-1.6, 4.486, -7.961], [0.007, 7.107, -7.766], [3.079, 1.775, -7.763], [1.541, 4.442, -7.763], [0.003, 1.776, -7.758], [7.671, 0.876, -7.284], [4.568, 6.234, -7.277], [6.147, 3.5, -7.277], [3.116, 3.573, -7.232], [4.636, 0.888, -7.234], [1.55, 6.233, -7.235], [1.541, 0.842, -7.223], [-0.036, 3.575, -7.223], [-1.501, 6.234, -7.193], [1.552, 6.22, -5.344], [4.625, 0.896, -5.344], [3.097, 3.563, -5.348], [4.604, 6.218, -5.378], [7.677, 0.88, -5.375], [6.15, 3.541, -5.378], [-1.544, 6.211, -5.325], [1.54, 0.862, -5.343], [-0.02, 3.565, -5.342], [3.074, 7.107, -4.718], [6.155, 1.772, -4.718], [4.62, 4.442, -4.722], [-3.084, 7.094, -4.71], [-0.01, 1.769, -4.732], [-1.549, 4.435, -4.71], [0.009, 7.107, -4.72], [3.084, 1.775, -4.724], [1.541, 4.446, -4.724], [3.076, 7.103, -2.836], [6.152, 1.776, -2.836], [4.614, 4.44, -2.836], [-3.076, 7.103, -2.836], [0.0, 1.776, -2.836], [-1.538, 4.44, -2.836], [0.0, 7.103, -2.836], [3.076, 1.776, -2.836], [1.538, 4.44, -2.836], [0.0, 0.0, -2.205], [7.69, 2.664, -2.205], [6.152, 5.327, -2.205], [-1.538, 7.991, -2.205], [1.538, 2.664, -2.205], [0.0, 5.327, -2.205], [1.538, 7.991, -2.205], [4.614, 2.664, -2.205], [3.076, 5.327, -2.205], [0.0, 0.0, -0.312], [7.69, 2.664, -0.312], [6.152, 5.327, -0.312], [-1.538, 7.991, -0.312], [1.538, 2.664, -0.312], [0.0, 5.327, -0.312], [1.538, 7.991, -0.312], [4.614, 2.664, -0.312], [3.076, 5.327, -0.312], [3.076, 7.103, 0.312], [6.152, 1.776, 0.312], [4.614, 4.44, 0.312], [-3.076, 7.103, 0.312], [0.0, 1.776, 0.312], [-1.538, 4.44, 0.312], [0.0, 7.103, 0.312], [3.076, 1.776, 0.312], [1.538, 4.44, 0.312], [3.076, 7.103, 2.199], [6.152, 1.776, 2.199], [4.614, 4.44, 2.199], [-3.076, 7.103, 2.199], [0.0, 1.776, 2.199], [-1.538, 4.44, 2.199], [0.0, 7.103, 2.199], [3.076, 1.776, 2.199], [1.538, 4.44, 2.199], [1.538, 6.215, 2.83], [4.614, 0.888, 2.83], [3.076, 3.552, 2.83], [4.614, 6.215, 2.83], [7.69, 0.888, 2.83], [6.152, 3.552, 2.83], [-1.538, 6.215, 2.83], [1.538, 0.888, 2.83], [0.0, 3.552, 2.83], [1.523, 6.209, 4.733], [4.611, 0.88, 4.731], [3.069, 3.555, 4.742], [4.614, 6.214, 4.724], [7.701, 0.881, 4.703], [6.158, 3.56, 4.728], [-1.531, 6.217, 4.727], [1.549, 0.89, 4.72], [-0.002, 3.566, 4.727], [3.062, 7.093, 5.329], [6.163, 1.769, 5.3], [4.612, 4.442, 5.354], [-3.065, 7.101, 5.339], [0.01, 1.788, 5.315], [-1.534, 4.455, 5.374], [-0.007, 7.097, 5.389], [3.079, 1.777, 5.364], [1.527, 4.442, 5.395], [6.187, 1.76, 7.155], [0.019, 1.795, 7.178], [3.048, 7.086, 7.203], [-3.067, 7.106, 7.209], [4.609, 4.438, 7.254], [3.088, 1.781, 7.274], [-1.54, 4.467, 7.288], [1.524, 4.436, 7.314], [-0.016, 7.104, 7.316], [4.599, 7.997, 7.712], [4.659, 2.651, 7.802], [-1.515, 2.664, 7.802], [1.537, 8.005, 7.861], [3.077, 5.326, 7.917], [6.119, 5.35, 7.918], [1.538, 2.643, 7.936], [3.046, 0.02, 7.946], [-0.004, 5.333, 8.012], [9.155, 0.023, 9.52], [7.575, 2.673, 9.694], [3.037, 5.381, 9.775], [6.063, 5.388, 9.777], [6.065, 0.178, 9.793], [1.448, 2.602, 9.799], [2.974, 0.045, 9.814], [5.709, 2.233, 9.839], [-0.024, 5.342, 9.986], [3.102, 7.164, 10.3], [-0.103, 1.694, 10.323], [-3.235, 7.162, 10.329], [-1.782, 4.395, 10.436], [1.73, 4.282, 10.486], [-0.095, 7.351, 10.527], [4.516, 4.892, 11.466], [2.529, 1.47, 11.545], [5.374, 2.87, 11.562], [6.701, 1.147, 11.955], [-0.034, 5.24, 12.193], [4.602, 7.905, 12.552], [6.936, 3.884, 12.847], [2.191, 3.919, 12.907], [-0.058, 7.794, 12.963], [-2.42, 6.564, 13.625], [4.533, 2.542, 13.67], [-0.029, 2.505, 13.668], [2.314, 6.509, 13.725], [4.578, 5.191, 14.588], [2.261, 1.2, 14.616], [6.866, 1.201, 14.672], [-0.064, 5.2, 14.817], [6.853, 3.877, 15.593], [4.586, 7.858, 15.507], [2.262, 3.853, 15.626], [-0.068, 7.862, 15.649], [-0.055, 2.517, 16.505], [-2.377, 6.535, 16.52], [4.564, 2.536, 16.53], [2.271, 6.531, 16.527], [4.567, 5.213, 17.452], [6.877, 1.196, 17.441], [-0.067, 5.206, 17.477], [2.248, 1.182, 17.44], [6.867, 3.867, 18.404], [4.564, 7.862, 18.391], [2.247, 3.857, 18.386], [-0.054, 7.863, 18.458], [2.262, 6.549, 19.318], [4.577, 2.53, 19.312], [-2.38, 6.525, 19.341], [-0.07, 2.518, 19.256]]}, "structure_relaxed_in_r2scan": {"lattice_angstrom": [[9.227, 0.0, 0.0], [-4.614, 7.991, 0.0], [3.001, -2.816, 33.67]], "species": ["Os", "Os", "Os", "Os", "Hf", "Hf", "Hf", "Hf", "Os", "Os", "Os", "Os", "Hf", "Hf", "Hf", "Si", "Si", "Hf", "Si", "Si", "Si", "Si", "C", "C", "C", "C", "C", "C", "C", "C", "C", "Si", "Si", "Si", "Si", "Si", "Si", "Si", "Si", "Si", "C", "C", "C", "C", "C", "C", "C", "C", "C", "Si", "Si", "Si", "Si", "Si", "Si", "Si", "Si", "Si", "C", "C", "C", "C", "C", "C", "C", "C", "C", "Si", "Si", "Si", "Si", "Si", "Si", "Si", "Si", "Si", "C", "C", "C", "C", "C", "C", "C", "C", "C", "Si", "Si", "Si", "Si", "Si", "Si", "Si", "Si", "Si", "C", "C", "C", "C", "C", "C", "C", "C", "C", "Si", "Si", "Si", "Si", "Si", "Si", "Si", "Si", "Si", "C", "C", "C", "C", "C", "C", "C", "C", "C", "Si", "Si", "Si", "Si", "Si", "Si", "Si", "Si", "Si", "C", "C", "C", "C", "C", "C", "C", "C", "C", "Si", "Si", "Si", "Si", "Si", "Si", "Si", "Si", "Si", "C", "C", "C", "C", "C", "C", "C", "Si", "C", "Si", "Si", "Si", "Si", "Si", "Si", "Hf", "Hf", "C", "Hf", "Hf", "Os", "Os", "Os", "Os", "Hf", "Hf", "Hf", "Hf", "Os", "Os", "Os", "Os", "Hf", "Hf", "Hf", "Hf", "Os", "Os", "Os", "Os", "Hf", "Hf", "Hf", "Hf", "Os", "Os", "Os", "Os", "Hf", "Hf", "Hf", "Hf"], "cartesian_positions_angstrom": [[1.55, 7.996, -13.393], [3.884, 4.012, -13.34], [-0.751, 3.986, -13.363], [1.542, 0.014, -13.352], [-0.759, 6.659, -12.623], [6.158, 2.652, -12.508], [3.838, 6.663, -12.504], [1.556, 2.671, -12.421], [-3.038, 5.341, -11.52], [1.567, 5.432, -11.48], [3.955, 1.301, -11.48], [8.333, 1.248, -11.416], [-0.957, 4.028, -10.592], [-3.136, 7.809, -10.592], [4.033, 4.105, -10.541], [2.749, 7.282, -9.983], [6.146, 1.403, -9.985], [0.0, 7.102, -9.942], [1.515, 4.086, -9.569], [2.76, 1.932, -9.57], [0.346, 1.971, -9.553], [-3.022, 5.358, -9.158], [4.675, 4.475, -8.006], [3.06, 7.109, -7.993], [6.149, 1.76, -7.994], [-3.067, 7.03, -7.976], [-1.596, 4.484, -7.977], [0.003, 7.105, -7.78], [3.081, 1.777, -7.748], [1.541, 4.442, -7.748], [0.005, 1.777, -7.749], [7.67, 0.876, -7.288], [4.565, 6.238, -7.282], [6.148, 3.498, -7.283], [3.112, 3.571, -7.227], [4.636, 0.884, -7.237], [1.546, 6.235, -7.237], [1.545, 0.848, -7.22], [-0.031, 3.575, -7.22], [-1.504, 6.234, -7.197], [1.551, 6.222, -5.342], [4.626, 0.894, -5.342], [3.094, 3.562, -5.339], [4.603, 6.218, -5.378], [7.676, 0.88, -5.375], [6.15, 3.54, -5.378], [-1.546, 6.21, -5.328], [1.54, 0.863, -5.336], [-0.02, 3.564, -5.336], [3.073, 7.107, -4.72], [6.153, 1.771, -4.72], [4.618, 4.441, -4.725], [-3.084, 7.096, -4.713], [-0.01, 1.769, -4.731], [-1.548, 4.435, -4.713], [0.008, 7.107, -4.72], [3.085, 1.774, -4.723], [1.541, 4.447, -4.722], [3.076, 7.103, -2.836], [6.152, 1.776, -2.836], [4.614, 4.44, -2.836], [-3.076, 7.103, -2.836], [0.0, 1.776, -2.836], [-1.538, 4.44, -2.836], [0.0, 7.103, -2.836], [3.076, 1.776, -2.836], [1.538, 4.44, -2.836], [0.0, 0.0, -2.205], [7.69, 2.664, -2.205], [6.152, 5.327, -2.205], [-1.538, 7.991, -2.205], [1.538, 2.664, -2.205], [0.0, 5.327, -2.205], [1.538, 7.991, -2.205], [4.614, 2.664, -2.205], [3.076, 5.327, -2.205], [0.0, 0.0, -0.312], [7.69, 2.664, -0.312], [6.152, 5.327, -0.312], [-1.538, 7.991, -0.312], [1.538, 2.664, -0.312], [0.0, 5.327, -0.312], [1.538, 7.991, -0.312], [4.614, 2.664, -0.312], [3.076, 5.327, -0.312], [3.076, 7.103, 0.312], [6.152, 1.776, 0.312], [4.614, 4.44, 0.312], [-3.076, 7.103, 0.312], [0.0, 1.776, 0.312], [-1.538, 4.44, 0.312], [0.0, 7.103, 0.312], [3.076, 1.776, 0.312], [1.538, 4.44, 0.312], [3.076, 7.103, 2.199], [6.152, 1.776, 2.199], [4.614, 4.44, 2.199], [-3.076, 7.103, 2.199], [0.0, 1.776, 2.199], [-1.538, 4.44, 2.199], [0.0, 7.103, 2.199], [3.076, 1.776, 2.199], [1.538, 4.44, 2.199], [1.538, 6.215, 2.83], [4.614, 0.888, 2.83], [3.076, 3.552, 2.83], [4.614, 6.215, 2.83], [7.69, 0.888, 2.83], [6.152, 3.552, 2.83], [-1.538, 6.215, 2.83], [1.538, 0.888, 2.83], [0.0, 3.552, 2.83], [1.522, 6.211, 4.727], [4.612, 0.884, 4.724], [3.069, 3.556, 4.734], [4.612, 6.217, 4.72], [7.7, 0.884, 4.698], [6.156, 3.561, 4.722], [-1.533, 6.22, 4.721], [1.547, 0.893, 4.715], [-0.002, 3.567, 4.72], [3.058, 7.098, 5.331], [6.163, 1.771, 5.303], [4.61, 4.442, 5.353], [-3.068, 7.105, 5.339], [0.008, 1.791, 5.316], [-1.535, 4.458, 5.369], [-0.007, 7.102, 5.386], [3.079, 1.78, 5.363], [1.528, 4.443, 5.39], [6.187, 1.766, 7.151], [0.016, 1.797, 7.174], [3.046, 7.094, 7.202], [-3.072, 7.11, 7.203], [4.609, 4.444, 7.243], [3.087, 1.783, 7.264], [-1.54, 4.472, 7.278], [1.526, 4.44, 7.305], [-0.016, 7.112, 7.31], [4.597, 8.001, 7.717], [4.657, 2.657, 7.804], [-1.515, 2.672, 7.796], [1.535, 8.015, 7.865], [3.079, 5.332, 7.911], [6.116, 5.355, 7.908], [1.54, 2.644, 7.927], [3.04, 0.025, 7.941], [-0.002, 5.341, 7.995], [9.15, 0.03, 9.52], [7.58, 2.693, 9.681], [3.032, 5.384, 9.77], [6.07, 5.386, 9.77], [6.057, 0.199, 9.8], [1.443, 2.611, 9.792], [2.966, 0.044, 9.813], [5.744, 2.233, 9.864], [-0.022, 5.36, 9.989], [3.117, 7.159, 10.32], [-0.112, 1.708, 10.314], [-3.253, 7.158, 10.347], [-1.76, 4.412, 10.444], [1.736, 4.284, 10.494], [-0.1, 7.355, 10.535], [4.531, 4.84, 11.441], [2.471, 1.431, 11.556], [5.468, 2.887, 11.614], [6.702, 1.103, 11.975], [-0.015, 5.246, 12.188], [4.586, 7.884, 12.561], [7.001, 3.898, 12.857], [2.192, 3.884, 12.904], [-0.067, 7.8, 12.972], [-2.422, 6.544, 13.629], [4.533, 2.524, 13.651], [-0.023, 2.48, 13.649], [2.335, 6.478, 13.728], [4.576, 5.162, 14.646], [2.261, 1.179, 14.668], [6.862, 1.182, 14.705], [-0.054, 5.184, 14.819], [6.857, 3.851, 15.587], [4.581, 7.845, 15.533], [2.259, 3.832, 15.62], [-0.06, 7.843, 15.65], [-0.059, 2.504, 16.536], [-2.374, 6.512, 16.549], [4.56, 2.512, 16.57], [2.269, 6.516, 16.563], [4.568, 5.189, 17.458], [6.872, 1.18, 17.461], [-0.064, 5.188, 17.487], [2.251, 1.164, 17.447], [6.867, 3.848, 18.425], [4.56, 7.845, 18.403], [2.245, 3.84, 18.404], [-0.056, 7.842, 18.496], [2.269, 6.526, 19.335], [4.574, 2.519, 19.333], [-2.384, 6.506, 19.35], [-0.066, 2.503, 19.272]]}}, {"contact_face": "(111)", "contact_strains_percent": [2.4, 2.4], "area_angstrom2": 57.4, "formula": "C57Hf20Os18Si61", "electron_barrier_eV": 1.86, "hole_barrier_eV": 1.28, "interface_energy_J_per_m2": 2.09, "rough_electron_barrier_at_the_opposite_face_eV": 1.61, "k_mesh": [4, 4, 1], "largest_force_eV_per_angstrom": 0.108, "relaxation_settled": true, "thickest_mixed_layer_angstrom": 1.9, "contact_atoms": 38, "contact_atoms_over_3.6_angstrom_from_the_semiconductors": 19, "structure_from_the_learned_potential": {"lattice_angstrom": [[-1.538, 7.991, 0.0], [-6.152, -5.327, 0.0], [0.413, 1.687, 33.621]], "species": ["Os", "Os", "Os", "Hf", "Hf", "Hf", "Os", "Os", "Os", "Si", "C", "Hf", "Hf", "Si", "Si", "Si", "Si", "Si", "C", "C", "C", "C", "C", "C", "C", "Si", "Si", "Si", "Si", "Si", "Si", "Si", "C", "C", "C", "C", "C", "C", "C", "Si", "Si", "Si", "Si", "Si", "Si", "Si", "C", "C", "C", "C", "C", "C", "C", "Si", "Si", "Si", "Si", "Si", "Si", "Si", "C", "C", "C", "C", "C", "C", "C", "Si", "Si", "Si", "Si", "Si", "Si", "Si", "C", "C", "C", "C", "C", "C", "C", "Si", "Si", "Si", "Si", "Si", "Si", "Si", "C", "C", "C", "C", "C", "C", "C", "Si", "Si", "Si", "Si", "Si", "Si", "Si", "C", "C", "C", "C", "C", "C", "C", "Si", "Si", "Si", "Si", "Si", "Si", "Si", "C", "C", "C", "C", "C", "C", "C", "Si", "Si", "Si", "Si", "Si", "Hf", "Hf", "Hf", "Si", "Os", "Os", "Os", "Hf", "Hf", "Hf", "Os", "Os", "Os", "Hf", "Hf", "Hf", "Os", "Os", "Os", "Hf", "Hf", "Hf", "Os", "Os", "Os", "Hf", "Hf", "Hf"], "cartesian_positions_angstrom": [[-5.202, -2.398, -13.46], [-2.138, 6.511, -13.323], [-3.698, 2.053, -13.298], [-1.129, 1.114, -12.513], [-5.801, 0.357, -12.383], [-4.106, 4.738, -12.412], [-1.464, 3.64, -11.641], [-3.334, -0.618, -11.66], [-6.232, 3.148, -11.292], [-5.161, -2.27, -11.144], [-2.979, 4.474, -10.38], [-3.288, 1.907, -10.354], [-2.748, 6.845, -10.259], [-0.354, 1.614, -9.822], [-4.666, 4.216, -9.732], [-4.608, -0.465, -9.644], [-6.126, 1.474, -9.607], [-1.242, 4.73, -9.607], [-3.097, 1.784, -7.95], [-1.516, -0.914, -7.937], [-6.184, -3.547, -7.922], [-4.659, 4.44, -7.885], [-4.589, -0.866, -7.827], [-1.487, 4.432, -7.791], [-6.153, 1.768, -7.769], [-1.583, 0.865, -7.323], [-3.07, 3.522, -7.288], [-3.035, -1.764, -7.282], [-6.189, 3.556, -7.246], [-6.124, -1.792, -7.221], [-4.575, 0.924, -7.199], [-1.561, 6.228, -7.195], [-1.543, 0.886, -5.384], [-3.078, 3.552, -5.374], [-6.14, -1.786, -5.34], [-1.544, 6.216, -5.32], [-3.069, -1.779, -5.371], [-4.606, 0.89, -5.323], [-6.161, 3.557, -5.356], [-6.162, -3.56, -4.725], [-1.54, 4.435, -4.726], [-4.603, -0.892, -4.722], [-6.152, 1.777, -4.718], [-1.543, -0.881, -4.727], [-3.067, 1.778, -4.728], [-4.613, 4.44, -4.734], [-6.152, -3.552, -2.836], [-1.538, 4.44, -2.836], [-4.614, -0.888, -2.836], [-6.152, 1.776, -2.836], [-1.538, -0.888, -2.836], [-3.076, 1.776, -2.836], [-4.614, 4.44, -2.836], [-4.614, -2.664, -2.205], [-6.152, 0.0, -2.205], [-3.076, 0.0, -2.205], [-4.614, 2.664, -2.205], [0.0, 0.0, -2.205], [-1.538, 2.664, -2.205], [-3.076, 5.327, -2.205], [-4.614, -2.664, -0.312], [-6.152, 0.0, -0.312], [-3.076, 0.0, -0.312], [-4.614, 2.664, -0.312], [0.0, 0.0, -0.312], [-1.538, 2.664, -0.312], [-3.076, 5.327, -0.312], [-6.152, -3.552, 0.312], [-1.538, 4.44, 0.312], [-4.614, -0.888, 0.312], [-6.152, 1.776, 0.312], [-1.538, -0.888, 0.312], [-3.076, 1.776, 0.312], [-4.614, 4.44, 0.312], [-6.152, -3.552, 2.199], [-1.538, 4.44, 2.199], [-4.614, -0.888, 2.199], [-6.152, 1.776, 2.199], [-1.538, -0.888, 2.199], [-3.076, 1.776, 2.199], [-4.614, 4.44, 2.199], [-1.538, 0.888, 2.83], [-3.076, 3.552, 2.83], [-6.152, -1.776, 2.83], [-1.538, 6.215, 2.83], [-3.076, -1.776, 2.83], [-4.614, 0.888, 2.83], [-6.152, 3.552, 2.83], [-1.532, 0.89, 4.726], [-3.074, 3.553, 4.719], [-6.145, -1.783, 4.725], [-1.544, 6.224, 4.72], [-3.073, -1.764, 4.73], [-4.625, 0.885, 4.727], [-6.146, 3.547, 4.723], [-6.137, -3.563, 5.359], [-1.53, 4.447, 5.328], [-4.617, -0.888, 5.364], [-6.165, 1.774, 5.364], [-1.535, -0.876, 5.371], [-3.081, 1.769, 5.332], [-4.613, 4.448, 5.34], [-1.52, 4.452, 7.194], [-3.084, 1.762, 7.204], [-4.61, 4.455, 7.219], [-4.621, -0.886, 7.256], [-6.127, -3.568, 7.258], [-6.172, 1.772, 7.266], [-1.539, -0.872, 7.281], [-1.537, 2.67, 7.772], [-4.616, 2.668, 7.819], [-3.054, 5.318, 7.833], [-4.598, -2.646, 7.918], [-6.146, -0.006, 7.925], [-3.103, -0.002, 7.927], [-1.543, 7.99, 7.963], [-1.459, 2.745, 9.575], [-4.681, 2.702, 9.645], [-3.038, 5.271, 9.711], [-3.138, -0.104, 9.777], [-6.173, 0.027, 9.806], [-4.572, -2.679, 9.812], [-0.042, 0.005, 9.97], [-4.58, 4.409, 10.305], [-1.488, 4.391, 10.368], [-6.178, -3.335, 10.382], [-1.726, -1.04, 10.439], [-6.016, 1.74, 10.481], [-3.033, 1.809, 10.673], [-4.669, -0.924, 11.192], [-0.148, 0.13, 12.237], [-3.371, 3.855, 12.484], [-0.814, 2.814, 12.761], [-2.164, -1.625, 12.898], [-5.283, 2.043, 12.909], [-1.143, 5.457, 13.696], [-4.298, -3.302, 13.748], [-2.813, 1.044, 13.788], [-4.808, -0.711, 14.639], [-3.266, 3.741, 14.794], [-0.193, 0.203, 14.814], [-5.329, 1.953, 15.638], [-0.694, 2.867, 15.6], [-2.238, -1.584, 15.647], [-2.763, 1.09, 16.534], [-4.285, -3.361, 16.547], [-1.219, 5.512, 16.519], [-0.181, 0.204, 17.491], [-3.276, 3.752, 17.516], [-4.809, -0.708, 17.425], [-5.329, 1.972, 18.443], [-0.704, 2.855, 18.394], [-2.234, -1.58, 18.411], [-2.778, 1.083, 19.253], [-4.268, -3.349, 19.346], [-1.216, 5.527, 19.278]]}, "structure_relaxed_in_r2scan": {"lattice_angstrom": [[-1.538, 7.991, 0.0], [-6.152, -5.327, 0.0], [0.435, 1.699, 33.61]], "species": ["Os", "Os", "Os", "Hf", "Hf", "Hf", "Os", "Os", "Os", "Si", "C", "Hf", "Hf", "Si", "Si", "Si", "Si", "Si", "C", "C", "C", "C", "C", "C", "C", "Si", "Si", "Si", "Si", "Si", "Si", "Si", "C", "C", "C", "C", "C", "C", "C", "Si", "Si", "Si", "Si", "Si", "Si", "Si", "C", "C", "C", "C", "C", "C", "C", "Si", "Si", "Si", "Si", "Si", "Si", "Si", "C", "C", "C", "C", "C", "C", "C", "Si", "Si", "Si", "Si", "Si", "Si", "Si", "C", "C", "C", "C", "C", "C", "C", "Si", "Si", "Si", "Si", "Si", "Si", "Si", "C", "C", "C", "C", "C", "C", "C", "Si", "Si", "Si", "Si", "Si", "Si", "Si", "C", "C", "C", "C", "C", "C", "C", "Si", "Si", "Si", "Si", "Si", "Si", "Si", "C", "C", "C", "C", "C", "C", "C", "Si", "Si", "Si", "Si", "Si", "Hf", "Hf", "Hf", "Si", "Os", "Os", "Os", "Hf", "Hf", "Hf", "Os", "Os", "Os", "Hf", "Hf", "Hf", "Os", "Os", "Os", "Hf", "Hf", "Hf", "Os", "Os", "Os", "Hf", "Hf", "Hf"], "cartesian_positions_angstrom": [[-5.233, -2.415, -13.461], [-2.166, 6.488, -13.349], [-3.696, 2.043, -13.333], [-1.142, 1.086, -12.492], [-5.824, 0.348, -12.378], [-4.113, 4.736, -12.407], [-1.474, 3.624, -11.62], [-3.328, -0.623, -11.69], [-6.176, 3.171, -11.294], [-5.153, -2.257, -11.127], [-2.984, 4.462, -10.381], [-3.299, 1.884, -10.345], [-2.762, 6.829, -10.259], [-0.322, 1.572, -9.808], [-4.67, 4.246, -9.725], [-4.587, -0.453, -9.637], [-6.147, 1.48, -9.598], [-1.245, 4.729, -9.603], [-3.094, 1.786, -7.96], [-1.51, -0.908, -7.946], [-6.18, -3.548, -7.924], [-4.658, 4.449, -7.886], [-4.59, -0.855, -7.815], [-1.482, 4.437, -7.799], [-6.148, 1.769, -7.763], [-1.58, 0.868, -7.313], [-3.068, 3.526, -7.293], [-3.037, -1.751, -7.277], [-6.186, 3.557, -7.242], [-6.122, -1.788, -7.219], [-4.574, 0.927, -7.19], [-1.557, 6.232, -7.192], [-1.544, 0.888, -5.379], [-3.078, 3.555, -5.377], [-6.141, -1.786, -5.338], [-1.543, 6.216, -5.318], [-3.069, -1.776, -5.367], [-4.606, 0.893, -5.317], [-6.162, 3.558, -5.354], [-6.162, -3.557, -4.723], [-1.54, 4.436, -4.724], [-4.604, -0.891, -4.719], [-6.151, 1.778, -4.716], [-1.542, -0.881, -4.723], [-3.067, 1.78, -4.724], [-4.612, 4.444, -4.733], [-6.152, -3.552, -2.836], [-1.538, 4.44, -2.836], [-4.614, -0.888, -2.836], [-6.152, 1.776, -2.836], [-1.538, -0.888, -2.836], [-3.076, 1.776, -2.836], [-4.614, 4.44, -2.836], [-4.614, -2.664, -2.205], [-6.152, 0.0, -2.205], [-3.076, 0.0, -2.205], [-4.614, 2.664, -2.205], [0.0, 0.0, -2.205], [-1.538, 2.664, -2.205], [-3.076, 5.327, -2.205], [-4.614, -2.664, -0.312], [-6.152, 0.0, -0.312], [-3.076, 0.0, -0.312], [-4.614, 2.664, -0.312], [0.0, 0.0, -0.312], [-1.538, 2.664, -0.312], [-3.076, 5.327, -0.312], [-6.152, -3.552, 0.312], [-1.538, 4.44, 0.312], [-4.614, -0.888, 0.312], [-6.152, 1.776, 0.312], [-1.538, -0.888, 0.312], [-3.076, 1.776, 0.312], [-4.614, 4.44, 0.312], [-6.152, -3.552, 2.199], [-1.538, 4.44, 2.199], [-4.614, -0.888, 2.199], [-6.152, 1.776, 2.199], [-1.538, -0.888, 2.199], [-3.076, 1.776, 2.199], [-4.614, 4.44, 2.199], [-1.538, 0.888, 2.83], [-3.076, 3.552, 2.83], [-6.152, -1.776, 2.83], [-1.538, 6.215, 2.83], [-3.076, -1.776, 2.83], [-4.614, 0.888, 2.83], [-6.152, 3.552, 2.83], [-1.534, 0.887, 4.727], [-3.074, 3.551, 4.721], [-6.147, -1.784, 4.725], [-1.542, 6.221, 4.719], [-3.074, -1.768, 4.731], [-4.624, 0.885, 4.728], [-6.147, 3.547, 4.724], [-6.14, -3.564, 5.354], [-1.53, 4.446, 5.33], [-4.619, -0.89, 5.36], [-6.164, 1.773, 5.36], [-1.534, -0.882, 5.365], [-3.081, 1.768, 5.338], [-4.613, 4.445, 5.341], [-1.518, 4.451, 7.198], [-3.083, 1.76, 7.214], [-4.611, 4.448, 7.223], [-4.623, -0.891, 7.251], [-6.131, -3.568, 7.256], [-6.172, 1.771, 7.265], [-1.534, -0.883, 7.278], [-1.536, 2.671, 7.775], [-4.619, 2.663, 7.82], [-3.053, 5.309, 7.833], [-4.598, -2.651, 7.903], [-6.143, -0.005, 7.918], [-3.099, -0.014, 7.904], [-1.545, 7.991, 7.947], [-1.445, 2.761, 9.579], [-4.692, 2.705, 9.652], [-3.04, 5.257, 9.716], [-3.111, -0.114, 9.763], [-6.177, 0.055, 9.814], [-4.576, -2.678, 9.811], [-0.05, 0.019, 9.986], [-4.588, 4.408, 10.314], [-1.482, 4.402, 10.374], [-6.176, -3.324, 10.393], [-1.72, -1.055, 10.462], [-6.032, 1.758, 10.499], [-3.026, 1.798, 10.627], [-4.652, -0.918, 11.166], [-0.165, 0.147, 12.22], [-3.354, 3.819, 12.48], [-0.824, 2.824, 12.742], [-2.161, -1.602, 12.888], [-5.299, 2.059, 12.905], [-1.137, 5.467, 13.65], [-4.294, -3.288, 13.703], [-2.839, 1.05, 13.722], [-4.811, -0.712, 14.654], [-3.273, 3.755, 14.789], [-0.198, 0.2, 14.811], [-5.34, 1.957, 15.632], [-0.699, 2.859, 15.581], [-2.238, -1.573, 15.631], [-2.76, 1.094, 16.521], [-4.288, -3.363, 16.544], [-1.22, 5.516, 16.511], [-0.188, 0.201, 17.49], [-3.274, 3.749, 17.514], [-4.81, -0.705, 17.405], [-5.33, 1.974, 18.44], [-0.702, 2.853, 18.383], [-2.238, -1.586, 18.397], [-2.776, 1.082, 19.251], [-4.264, -3.35, 19.349], [-1.211, 5.52, 19.276]]}}], "notes_on_the_results": {"notes": ["in 1 of its 2 cells the two crystals have mixed, so the interface isn't abrupt: the barrier there is that of the mixed layer found, and not of the contact's own crystal and face, and the interface energy includes the heat of that reaction, as far as this thin cell and short search let it go", "the search could add or remove atoms at the chemical potentials given, as if from a reservoir, and the interface energy includes what that gained; had the two crystals been their only source, with pure elements left over, the same cells would give 2.54 J/m², or less if those elements reacted in turn"]}, "run_times": ["structure search with the learned potential PET-MAD, 2 runs (156 to 200 atoms): 765 to 892 s each on 16 vCPUs (AMD EPYC).", "r²SCAN relaxation in our DFT code, 2 runs (156 to 200 atoms): 103 to 491 s each on 16 vCPUs (AMD EPYC, Intel Xeon).", "r²SCAN single point in our DFT code (200 atoms): 1,407 s on 16 vCPUs (AMD EPYC).", "r²SCAN single point in our DFT code (156 atoms): 133 s on 16 vCPUs (Intel Xeon)."]}